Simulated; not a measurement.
{"formula": "RuRh3Pt4", "space_group": "C2/m", "property": "optical response and colour of a metal", "method": {"name": "r²SCAN", "program": "dft", "known_error": "In our tests on 21 metals, its reflectance near 633 nm missed the measured one by 4 percentage points in the median, but by 19 to 28 in copper, TiN and AuAl₂, and in an earlier test by 38 in VN."}, "notes": ["The spectrum is that of independent particles, without local fields or spin–orbit coupling. The free electrons' damping isn't calculated, but taken as 0.1 eV. The transitions between bands are smeared by 0.1 eV, and their lifetimes, which would smooth peaks and dips, are left out.", "A reflectance is a flat surface's at normal incidence, and the colour is that of its mirror reflection in daylight. They and ε are means over polarisations. The film is free-standing and has that mean ε, and the sunlight is AM1.5G. The sphere is far smaller than the wavelength, and a value for a range is a mean over photon energy.", "The lowest plasmon is taken as the first energy at which ε₁ rises through zero with an ε₂ under 2, or under 5 if that zero is sharp."], "values": {"unscreened_plasma_energy_of_free_electrons_eV": 6.7, "least_unscreened_plasma_energy_over_polarisations_eV": 6.5, "polarisation_of_plasmon_and_onset": "none, as they are those of the mean ε", "lowest_plasmon_eV": null, "interband_onset_eV": null, "reflectance_percent": {"450 nm": 77, "550 nm": 81, "633 nm": 82, "650 nm": 83}, "permittivity_at_633_nm": {"ε1": -35, "ε2": 27}, "interband_ε2": {"0.5 eV": 210, "0.75 eV": 116, "1 eV": 67, "1.25 eV": 49, "1.5 eV": 41, "2 eV": 25, "3 eV": 12, "5 eV": 4.3}, "plasmonic_quality_−ε1/ε2_at_633_nm": 1.3, "colour_CIELAB": {"L*": 92, "a*": 0, "b*": 3, "C*": 3}, "sunlight_absorbed_by_an_opaque_piece_percent": 17, "daylight_through_a_10_nm_film_percent": 12, "width_of_hyperbolic_range_eV": 0.0, "absorption_of_a_small_sphere_in_water_um2_per_um3": {"400 to 700 nm": 7.2, "700 to 1350 nm": 1.4}, "mean_interband_ε2_from_800_to_2500_nm": 86}, "structure": {"cell": {"a": 17.896, "b": 2.736, "c": 4.749, "beta": 95.12}, "sites": [["Ru", "2a", 0, 0, 0], ["Rh", "2d", 0, 0.5, 0.5], ["Rh", "4i", 0.2501, 0, 0.75], ["Pt", "4i", 0.1245, 0, 0.3732], ["Pt", "4i", 0.3765, 0, 0.1249]], "relaxed_in": "r²SCAN", "starting_structure": "a calculated one from the Alexandria database"}, "ground_state": {"method": "r²SCAN", "program": "dft", "energy_above_hull_meV_per_atom": 54, "magnetic_order": "none"}, "notes_on_the_results": {"notes": ["The free electrons' plasma energy is 6.70 eV (7.0 along b, 6.6 at 41° from a and 6.5 at 36° from c). The mean ε₁ first rises through zero at 8.06 eV, but with an ε₂ of 2.7 that is too damped to count as a plasmon. With such a loss a zero counts only if its width is under a fifth of its energy, and this one's width is 5.88 eV. The mean ε has no plasmon up to 24 eV.", "The mean ε₂ of the transitions between bands is already over 1 at 0.3 eV, the lowest energy that is looked at, so no onset is given.", "At 633 nm, depending on the polarisation, the reflectance runs from 81 to 83%, a contrast of 2 points.", "The absorption of a small sphere of it in water has no strong, clear peak between 0.5 and 5 eV, but rises to 97 μm² per μm³ by 5 eV. The sphere's plasmon needs ε₁ near −3.5 and a small ε₂."]}, "run_times": {"this_property": ["r²SCAN single point with independent-particle optics (8 atoms, 512 k-points, 152 bands, k·p interpolation between the k-points): 5.9 min on 4 vCPUs (Intel Xeon)."]}}